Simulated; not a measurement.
{"formula": "Zn3(AsO4)2·8H2O", "space_group": "C2/m", "property": "lattice thermal conductivity", "of": {"temperature_K": 300}, "method": {"name": "the phonons' Boltzmann equation with three-phonon, four-phonon and isotope scattering, and wave-like tunnelling between branches, on forces from r²SCAN+rVV10", "program": "The DFT code, and phono3py 4.13, with our own scripts for the force constants, the four-phonon rates and the isotopes' scattering", "known_error": "In our test of r²SCAN+rVV10 near 300 K on 14 crystals of layers or chains, and none of molecules, it was typically a factor of 1.4 from the measured value, and mostly too high. None of those was a metal or a magnet, or held hydrogen. Our first tests had four-phonon rates from the quartic constants alone. With this record's method, on r²SCAN's or r²SCAN+rVV10's forces from the DFT code, 68 crystals' conductivities near 300 K lay a median of 12% above their measured values, and missed them by a factor of 1.3 on average. Most of those have no molecular ion."}, "notes": ["The conductivity is a mean over directions, for the perfect lattice as it is at 0 K, whether or not that survives to this temperature.", "The force constants were fitted to the forces in 70 randomly displaced supercells, with Born charges found by perturbation theory with r²SCAN.", "The strongest bonds set the cubic forces' share, which says little of a loosely held atom.", "The carriers' medians are weighted by the heat that each mode carries, and that of the free path needn't be the product of the other two. These medians follow whichever modes still carry the heat, so more scattering can raise them.", "Branches are counted from the lowest at each wavevector.", "The phonons' mesh has 126 wavevectors, and a listed mode's share of the heat is that of all its equivalent wavevectors together. The modes nearest Γ also stand for the longer waves that the mesh misses, so their shares, and those of the lowest frequencies, depend on the mesh.", "Tunnelling between branches is in the conductivity, and is left out of the shares of the heat and of the medians.", "Hydrogen's zero-point motion is large, and its effect on the force constants is left out. In our test, r²SCAN gave LiH 1.5 times its measured conductivity, and NaH 3 times a pressed pellet's.", "An element's sites are numbered in the order in which the structure lists them.", "Wavevectors q are in the reciprocal axes of the conventional cell. After ≡ comes the shortest equivalent one.", "The remaining notes are on the crystal's structure and ground state.", "The gap in r²SCAN+rVV10 is typically 20 to 30% too narrow, by our tests."], "caution": "Some of these results are doubtful; see the notes after them.", "values": {"conductivity_W_per_m_K": 3.2, "conductivity_by_axis_W_per_m_K": {"a": null, "b": null, "c": null}, "principal_conductivities_W_per_m_K": [null, null, 4.6], "isotopically_pure_conductivity_W_per_m_K": 3.2, "conductivity_in_100_nm_grains_W_per_m_K": 2.6, "frequency_below_which_heat_is_carried_in_100_nm_grains_cm-1": {"50%": 66, "90%": 142}, "percent_of_heat_by_the_lowest_three_branches_in_100_nm_grains": 64, "lattice_thermal_diffusivity_mm2_per_s": 1.2, "isochoric_heat_capacity_MJ_per_m3_K": 2.69, "heat_carriers": {"median_free_path_nm": 23, "median_speed_km_per_s": 2.7, "median_lifetime_ps": 6.9, "percent_of_heat_capacity_that_carries_half_the_heat": 0.78}, "frequency_below_which_heat_is_carried_cm-1": {"50%": 66, "90%": 127}, "percent_of_heat_by_frequency_cm-1": {"0 to 40": 18, "40 to 60": 28, "60 to 80": 27, "80 to 100": 10, "100 to 120": 6, "120 to 140": 3, "140 to 160": 2, "160 to 180": 1, "180 to 200": 1, "over 200": 5}, "percent_of_heat_by_branch": {"1": 21, "2": 28, "3": 20, "4": 12, "5": 5, "6": 2, "7 to 111": 12}, "modes_that_carry_the_most_heat": [{"branch": 4, "at": "q = (1/3, 0, 0)", "equivalent_wavevectors": 2, "frequency_cm-1": 66, "speed_km_per_s": 5.5, "lifetime_ps": 9.9, "percent_of_heat": 5.0}, {"branch": 3, "at": "q = (0, 0, 1/7)", "equivalent_wavevectors": 2, "frequency_cm-1": 60, "speed_km_per_s": 5.3, "lifetime_ps": 12, "percent_of_heat": 4.9}, {"branch": 2, "at": "q = (1/3, 0, −1/7)", "equivalent_wavevectors": 2, "frequency_cm-1": 40, "speed_km_per_s": 3.2, "lifetime_ps": 25, "percent_of_heat": 4.2}, {"branch": 2, "at": "q = (1/3, 1/3, −1/7)", "equivalent_wavevectors": 4, "frequency_cm-1": 46, "speed_km_per_s": 3.1, "lifetime_ps": 13, "percent_of_heat": 3.2}, {"branch": 3, "at": "q = (0, 1/3, 1/7)", "equivalent_wavevectors": 4, "frequency_cm-1": 66, "speed_km_per_s": 4.5, "lifetime_ps": 6.2, "percent_of_heat": 3.0}, {"branch": 4, "at": "q = (1/3, 1/3, 0)", "equivalent_wavevectors": 4, "frequency_cm-1": 71, "speed_km_per_s": 4.7, "lifetime_ps": 5.0, "percent_of_heat": 2.8}, {"branch": 3, "at": "q = (0, 1/3, 0)", "equivalent_wavevectors": 2, "frequency_cm-1": 35, "speed_km_per_s": 3.7, "lifetime_ps": 17, "percent_of_heat": 2.7}, {"branch": 2, "at": "q = (0, 1/3, 1/7)", "equivalent_wavevectors": 4, "frequency_cm-1": 43, "speed_km_per_s": 3.1, "lifetime_ps": 9.9, "percent_of_heat": 2.4}], "heat_capacity_weighted_anharmonic_linewidth_percent_of_frequency": 3.4, "cubic_forces_at_classical_thermal_displacements_percent_of_harmonic": 18, "four_phonon_percent_of_heat_carrying_phonons_scattering": 6, "tunnelling_percent_of_conductivity": 16}, "structure": {"cell": {"a": 10.18, "b": 13.063, "c": 4.724, "beta": 105.2}, "sites": [["Zn", "2a", 0, 0, 0], ["Zn", "4g", 0, 0.3816, 0], ["H", "8j", 0.0346, 0.2132, 0.2813], ["H", "8j", 0.1224, 0.083, 0.64], ["H", "8j", 0.1261, 0.2965, 0.4869], ["H", "8j", 0.1879, 0.1322, 0.9509], ["As", "4i", 0.315, 0, 0.3742], ["O", "4i", 0.1474, 0, 0.3804], ["O", "4i", 0.4063, 0, 0.7279], ["O", "8j", 0.0992, 0.1176, 0.8077], ["O", "8j", 0.1003, 0.2684, 0.2865], ["O", "8j", 0.159, 0.3895, 0.7901]], "relaxed_in": "r²SCAN+rVV10", "starting_structure": "a measured one from the Crystallography Open Database"}, "ground_state": {"method": "r²SCAN+rVV10", "program": "dft", "energy_above_hull_meV_per_atom": 0, "magnetic_order": "none"}, "notes_on_the_results": {"notes": ["The isotopes' scattering is by Tamura's formula, with each atom's density of modes from our own sum over 9,009 wavevectors, in place of phono3py's widths.", "The four-phonon rates are our own sum of the golden rule. Beside the quartic constants, their amplitude has the cubic ones in second order, which cancel much of the quartic term where stiff bonds swing.", "Resonances, which the three-phonon rates already count, are subtracted from the four-phonon ones, and a rate that then falls below zero is set to zero.", "The direction of the lowest principal value lies along b.", "The lowest value by direction isn't settled, since much of it is tunnelling between modes, which this method overestimates across weakly bound layers or chains. So only the highest counts as a value.", "The highest principal value may not be converged, since the mesh of phonons has no more wavevectors along a and b than the coarser one that checks it.", "The conductivity would be 6% higher without four-phonon scattering, and unchanged in the relaxation-time approximation.", "Our own correction for the longest sound waves, which phono3py's mesh samples poorly, gives 18% of the conductivity.", "The grains' walls are taken to scatter every phonon. The conductivity in grains includes 0.51 W/(m K) of tunnelling, which was calculated again with the walls' scattering added to the modes' widths.", "Tunnelling isn't calculated again for the mean values without four-phonon scattering and with one isotope of each element, but is held at 0.51 W/(m K).", "By the fitted force constants, the lowest optical mode at Γ is 74 cm⁻¹, with 52% of its kinetic energy on O (21% on O4 and 12% on O5), 31% on As and 13% on Zn (13% on Zn2); and the lowest mode of the waves that double the cell, at the zone-boundary point q = (1, 0, 0) ≡ (0, 1, 0), is 49 cm⁻¹, moving the atoms mostly along a, with 39% of its kinetic energy on Zn (24% on Zn2 and 15% on Zn1), 33% on O (10% on O5) and 27% on As. A mode can be low because its atoms are heavy, so these shares needn't show which atom is held most loosely.", "A separate calculation of its harmonic spectrum, by frozen waves, found no imaginary mode at its own wavevectors.", "The remaining notes are on the crystal's structure and ground state.", "Learned potentials relaxed some other structures of this formula and put them higher, and DFT didn't calculate them, so one may still be lower."]}, "run_times": {"this_property": ["Drawing of randomly displaced supercells: 6 s on 4 vCPUs (AMD EPYC).", "r²SCAN+rVV10 single point, 74 runs: from 8 s (111 atoms, 4 k-points) to 29 s (185 atoms, 2×2×2 k-mesh) on 16 vCPUs, summing to 18 min.", "r²SCAN DFPT permittivity and Born charges with their ground state (37 atoms, 36 k-points, further k-points of its own for the field's response): 18 s on 16 vCPUs (AMD EPYC).", "phono3py and our own script, phonon Boltzmann transport with three-phonon scattering and randomly sampled four-phonon processes, after a fit of force constants to given forces (37 atoms, 126 three-phonon q-points): 46 min on 16 vCPUs (Intel Xeon).", "Together these used 17 vCPU-hours."]}}